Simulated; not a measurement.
{"formula": "VTe4", "space_group": "P4/nbm", "property": "one free layer's structure and bands, and the energy to peel it off the crystal", "method": {"name": "r²SCAN+rVV10", "program": "dft", "known_error": "Layers with moments or a Hubbard U are all but untested against measurement, and in our tests of r²SCAN+rVV10 on others its exfoliation energies lay within the wide scatter of measurements for three crystals and 35% under the one measurement for a fourth, and of gapless layers only graphene has been compared, whose work function it put 0.3 eV too low."}, "notes": ["The layer's values leave out spin–orbit coupling.", "The free layer keeps the order of spins that it has within the crystal, though the crystal as a whole is antiferromagnetic, and no other was tried.", "r²SCAN can give a metal moments that the real one lacks, so the layer's may be false, and so may the bands that it has with them.", "The shortest contact between the crystal's layers is Te–Te.", "The layer was relaxed with about 14 Å of vacuum between its images, keeping its symmetry, and wasn't tested for distortions or unstable vibrations. Its cell is converged to about 0.3% by its stress, with any steps made between relaxations in fixed cells.", "The space group and the ground state are the bulk crystal's, as are the sizes of the errors in the later notes, though their warnings about the method hold for the layer too.", "The remaining notes are on the crystal's structure and ground state.", "r²SCAN+rVV10 can give a metal moments that are too large, or that the real one lacks, and can choose the wrong order."], "caution": "Some of these results are doubtful; see the notes after them.", "values": {"exfoliation_energy_meV_per_Å2": 19.0, "exfoliation_energy_meV_per_atom": 75, "exfoliation_energy_from_a_better_stacking_meV_per_Å2": 19.6, "layer_band_gap_eV": 0.0, "layer_states_at_fermi_level_per_eV_per_atom": 0.16, "layer_work_function_eV": 5.09, "layer_magnetic_order": "ferromagnetic", "layer_net_moment_μB_per_formula_unit": 1.31, "layer_thickness_between_outermost_nuclei_Å": 3.31, "layer_strain_when_freed_percent": -0.2, "layer_spacing_in_the_crystal_Å": 7.19, "shortest_contact_between_layers_Å": 4.2}, "structure": {"free_layer": {"layer_group_in_its_standard_setting": "p4/nbm", "cell": {"a": 6.272, "b": 6.272, "gamma": 90.0}, "columns": ["element", "x", "y", "height_Å", "moment_within_its_sphere_μB"], "atoms": [["V", 0.0, 0.0, 0.0, 1.76], ["V", 0.5, 0.5, 0.0, 1.76], ["Te", 0.1614, 0.6614, -1.656, -0.1], ["Te", 0.3386, 0.1614, -1.656, -0.1], ["Te", 0.6614, 0.8386, -1.656, -0.1], ["Te", 0.8386, 0.3386, -1.656, -0.1], ["Te", 0.1614, 0.3386, 1.656, -0.1], ["Te", 0.3386, 0.8386, 1.656, -0.1], ["Te", 0.6614, 0.1614, 1.656, -0.1], ["Te", 0.8386, 0.6614, 1.656, -0.1]], "relaxed_in": "r²SCAN+rVV10"}, "bulk_crystal": {"origin_choice": 2, "cell": {"a": 6.281, "c": 7.194}, "sites": [["V", "2a", 0.25, 0.25, 0], ["Te", "8m", 0.0892, 0.9108, 0.2293]], "relaxed_in": "r²SCAN+rVV10", "starting_structure": "a calculated one from the Alexandria database"}}, "ground_state": {"method": "r²SCAN+rVV10", "program": "dft", "energy_above_hull_meV_per_atom": 112, "magnetic_order": "antiferromagnetic", "kind_of_order_is_decided_in_this_method": false}, "notes_on_the_results": {"notes": ["By an estimate from runs of rigid layers, the crystal would gain 0.6 meV/Å² by sliding its layers to another stacking.", "The remaining notes are on the crystal's structure and ground state.", "Another structure of this formula, one built by analogy in space group P4/mcc, lies 25 meV per atom below the crystal.", "The magnetic order is undecided, since the lowest states are too close to rank with confidence."]}, "run_times": {"this_property": ["r²SCAN+rVV10 single point, 6 runs (spin-polarised): from 14 s (10 atoms, 81 k-points, cell with vacuum) to 3.8 min (20 atoms, 405 k-points) on 16 vCPUs (AMD EPYC), summing to 7.6 min.", "r²SCAN+rVV10 relaxation in a fixed cell, 3 runs (10 atoms, 81 k-points, spin-polarised, cell with vacuum): from 19 s (4 steps) to 24 s (5 steps) on 16 vCPUs, summing to 65 s.", "r²SCAN+rVV10 single point with band energies (10 atoms, 81 k-points, bands at 61 k-points, spin-polarised, cell with vacuum): 34 s on 16 vCPUs (AMD EPYC).", "Together these used 2.5 vCPU-hours."]}}